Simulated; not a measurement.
{"property": "migration barrier of a dopant or an impurity", "host": "BN", "host_structure": "zinc-blende", "guest": "S", "defect": "interstitial S", "charge": 0, "unpaired_electrons": 0, "choice_of_charge": "A rough first look in r²SCAN tried the charges +2, 0 and −2. This one was taken as the lowest of those over part of the gap. It needn't be the stable one at a given Fermi level.", "definition": "The highest point of the lowest path that was found on which the guest can travel without end in at least one direction, counted from the defect's lowest form (a form is a relaxed local minimum), at a fixed charge and spin. As for diffusion in equilibrium, the path needn't pass through that form, though a guest that starts there has to get out of it first. The guest may take a host atom's site while that atom stays beside it (within 3.3 Å for the lowest form, unless the path has a lower one, and about 4.7 Å on the way, or 0.3 Å more in the larger cell). It leaves out the energy to form the defect, and any trapping at others.", "method": "Plane-wave PAW DFT in our DFT code, on the host's r²SCAN lattice, with the supercell fixed and all atoms free. Forms were relaxed from many starts and joined by climbing-image elastic bands, in r²SCAN at 420 eV, in 128 sites with one mean-value k-point. The search then went on from its low forms and hops in 432 sites with the Γ point. In all it took 115 relaxations and 91 bands in r²SCAN. r²SCAN's barrier is from single points on the deciding structures, at 520 eV with one mean-value k-point. HSE06's adds to each of those the change from r²SCAN to HSE06 in the 128-site cell, where both relaxed the forms and the bands. HSE06 had no search of its own. The barrier has no spin polarisation. Single points at 420 eV, with the searches' k-points, then tested the lowest form and the highest saddle against r²SCAN's triplet and, if that lay under 2.5 eV above, against a start with opposite spins. Warnings about magnetism can come from those. There is no zero-point, thermal, spin–orbit or added dispersion term.", "known_errors": "Against measured barriers of interstitials, r²SCAN missed 13 in covalent semiconductors, mostly silicon, by 0.11 eV on average (at worst 0.75 too low); 5 of H, Li and He in TiO₂, SnO₂ and In₂O₃ by 0.42 eV on average (at worst 1.15 too low); and 10 loosely measured ones, most in nitrides, by 0.43 eV on average (at worst 1.15 too low). HSE06 did about as well. None was of a halogen or in HfO₂, ZrO₂ or Al₂O₃, and a measured barrier can include trapping or be along a harder direction. The search can miss a lower form or path. A second one, with other random starts and twice the effort, moved 3 of 97 barriers by over 0.1 eV. VASP, on the same structures, came within 0.02 eV of 18 r²SCAN barriers of closed-shell defects in hosts with a gap, on average, and 0.11 at worst.", "migration_barrier_eV": {"r2SCAN": 4.78, "HSE06": 4.87}, "r2SCAN_barrier_is_for_travel": "in all three dimensions", "directions": {"about": "These are r²SCAN's as relaxed, and those by extent count from form A. Directions and planes are in the conventional cell, and stand for their equivalents, which together may span more dimensions than one path does. All but the lowest had a lighter search, and so are upper bounds.", "r2SCAN_barriers_by_extent_of_travel_eV": {"in all three dimensions": 4.76}, "if_it_never_rests_on_a_host_site": {"r2SCAN_barrier_eV": 1.2, "from_a_form_whose_r2SCAN_energy_is_eV": 3.56, "which_is": "S 0.6 Å from a site of N, with a displaced N atom 1.5 Å from it. Nearest to the guest are 1 N at 1.46 Å, 2 B at 1.68 Å and 1 B at 2.08 Å."}}, "path": {"about": "Structures and energies here are r²SCAN's as relaxed, before the final single points, and energies count from form A. A letter stands for all of a form's copies by symmetry, and a hop may be taken either way. Up to five of the lowest forms are listed, with those on the path. Other atoms than those named may lie well off their sites.", "forms": {"A": {"r2SCAN_energy_eV": 0.0, "is": "S on a site of N, with a displaced N atom 2.3 Å from it. Nearest to the guest are 4 B at 1.80 to 1.83 Å."}, "B": {"r2SCAN_energy_eV": 1.42, "is": "S on a site of N, with a displaced N atom 3.1 Å from it. Nearest to the guest are 4 B at 1.74 to 1.80 Å."}, "C": {"r2SCAN_energy_eV": 1.48, "is": "S on a site of N, with a displaced N atom 3.0 Å from it. Nearest to the guest are 4 B at 1.79 Å."}, "D": {"r2SCAN_energy_eV": 3.56, "is": "S 0.6 Å from a site of N, with a displaced N atom 1.5 Å from it. Nearest to the guest are 1 N at 1.46 Å, 2 B at 1.68 Å and 1 B at 2.08 Å."}, "E": {"r2SCAN_energy_eV": 4.56, "is": "S 0.9 Å from a site of B. Nearest to the guest are 1 B at 1.60 Å and 2 N at 1.70 Å."}}, "hops": [{"hop": 1, "between": ["D", "E"], "largest_moves": "S by 1.1 Å", "r2SCAN_energies_along_it_eV": [3.56, 3.58, 3.73, 4.37, 4.76, 4.56], "is_the_highest": true}, {"hop": 2, "between": ["D", "D"], "largest_moves": "S by 0.4 Å", "r2SCAN_energies_along_it_eV": [3.56, 3.59, 3.61, 3.58, 3.56]}], "a_sequence_of_hops_that_repeats": [1, 1, 2], "at_the_highest_saddle": "Nearest to the guest are 1 N at 1.56 Å, 1 B at 1.60 Å, 1 N at 1.88 Å and 2 B at 1.90 to 2.02 Å.", "r2SCAN_top_of_the_lowest_path_found_that_passes_through_A_as_relaxed_eV": 4.96}, "r2SCAN_as_relaxed_by_sites_in_the_supercell_eV": {"128": 4.59, "432": 4.76, "128, for the larger cell's form and saddle": 4.69}, "structures": {"about": "The cells are the host's r²SCAN ones. The atoms are those within 4.5 Å of the guest, in Å from it, as r²SCAN relaxed them. The saddle needn't lie beside the lowest form.", "space_group": "F-43m (216)", "conventional_cell_ang": [[3.61, 0.0, 0.0], [0.0, 3.61, 0.0], [0.0, 0.0, 3.61]], "supercell_ang": [[0.0, 10.829, 10.829], [10.829, 0.0, 10.829], [10.829, 10.829, 0.0]], "lowest_form": ["S 0.00 0.00 0.00", "B 1.06 -0.95 -1.11", "B 1.06 1.11 0.95", "B -0.99 1.09 -1.09", "B -1.31 -0.90 0.90", "N 0.65 -1.58 1.58", "N -0.64 -1.76 1.76", "N 0.02 -1.74 -1.93", "N 0.02 1.93 1.74", "N -1.96 -1.74 -0.16", "N -1.96 0.16 1.74", "N 1.98 -1.75 -0.20", "N 1.98 0.20 1.75", "N -1.84 0.10 -1.93", "N -1.84 1.93 -0.10", "N 1.85 0.09 -1.93", "N 1.85 1.93 -0.09", "N 0.00 1.92 -1.92", "B -0.91 -2.61 -0.99", "B -0.91 0.99 2.61", "B 1.13 -2.62 0.75", "B 1.13 -0.75 2.62", "B 2.81 -0.78 0.78", "B -0.90 -0.81 -2.82", "B -0.90 2.82 0.81", "B -2.78 -0.81 -1.04", "B -2.78 1.04 0.81", "B 2.74 1.01 -1.01", "B 0.91 1.00 -2.82", "B 0.91 2.82 -1.00", "N 0.02 -3.47 -0.07", "N 0.02 0.07 3.47", "N -3.65 0.11 -0.11", "N 3.66 0.12 -0.12", "N 0.01 0.10 -3.71", "N 0.01 3.71 -0.10", "B -2.79 -2.66 0.80", "B -2.79 -0.80 2.66", "B -1.10 -2.68 2.68", "B 0.92 -2.64 -2.83", "B 0.92 2.83 2.64", "B 2.81 -2.64 -1.05", "B 2.81 1.05 2.64", "B 2.75 -0.81 -2.83", "B 2.75 2.83 0.81", "B -2.72 1.01 -2.83", "B -2.72 2.83 -1.01", "B -0.90 2.82 -2.82", "N 3.65 -1.70 1.70", "N 1.90 -3.56 1.70", "N 1.90 -1.70 3.56", "N -1.81 -3.51 -1.90", "N -1.81 1.90 3.51", "N -3.66 -1.72 1.72", "N 1.83 -3.52 -1.92", "N 1.83 1.92 3.52", "N -1.92 -3.60 1.72", "N -1.92 -1.72 3.60", "N -1.80 -1.71 -3.71", "N -1.80 3.71 1.71", "N -3.65 -1.71 -1.93", "N -3.65 1.93 1.71", "N 1.82 -1.71 -3.72", "N 1.82 3.72 1.71", "N 3.67 -1.71 -1.94", "N 3.67 1.94 1.71"], "highest_saddle": ["S 0.00 0.00 0.00", "N -1.21 0.12 0.98", "B 0.36 -1.51 -0.36", "N 1.34 0.03 -1.31", "B 0.29 0.96 1.61", "B -1.77 0.94 -0.18", "B 0.24 0.90 -2.07", "B 2.10 0.91 -0.27", "N -0.72 1.88 -1.16", "N 1.18 1.90 0.68", "N -0.69 -2.04 -1.22", "N 1.21 -2.05 0.67", "B -1.76 -0.97 1.69", "N 1.11 -0.04 2.46", "B 2.03 -0.95 1.55", "B -1.57 -0.94 -2.03", "B 0.21 2.74 -0.24", "N -2.52 -0.04 -1.13", "N 2.93 -0.04 0.65", "N -0.67 -0.04 -2.92", "B 2.10 -0.96 -2.10", "N -0.70 -1.85 2.46", "N -0.69 1.83 2.50", "N -2.53 -1.89 0.67", "B 0.21 -2.82 1.59", "B -1.62 -2.82 -0.23", "N -2.60 1.87 0.69", "B 0.20 -0.94 3.36", "B -1.61 2.71 1.58", "B -3.41 -0.95 -0.23", "B 2.10 -2.86 -0.25", "B 0.23 -2.85 -2.12", "N 1.13 1.80 -2.97", "N 2.97 1.81 -1.16", "N -2.61 -0.04 2.58", "N 1.13 -1.87 -2.96", "N 2.96 -1.88 -1.15", "N -0.70 3.61 0.67", "B 2.05 2.74 1.57", "B -1.60 2.73 -2.05", "N -0.70 -3.69 0.67", "B -1.62 0.88 3.39", "B -3.45 0.89 1.60", "B 2.03 2.70 -2.05", "N 1.13 3.61 -1.15", "B 3.84 -0.95 -0.25", "B 0.23 -0.95 -3.84", "B 2.02 0.87 3.37", "N 1.14 -3.71 -1.17", "B -3.40 0.87 -2.05", "N 2.97 -0.04 -2.99", "N 2.93 1.78 2.47", "B 3.83 0.87 1.57", "B -1.59 0.87 -3.83", "N 2.92 -1.85 2.46", "N -2.49 1.78 -2.94", "N -2.48 -1.85 -2.94", "N -0.70 -0.03 4.27", "B 0.21 2.70 3.38", "N -4.31 -0.04 0.68", "B -3.44 2.72 -0.23", "B 2.03 0.87 -3.86", "B 3.85 0.87 -2.06"]}, "warnings_in_any_run_including_those_set_aside": {"cutoff_below_recommended": "The cutoff of 420 eV is below the recommended 500 eV.", "neb_end_point": "The last end point is at least 0.979 eV higher than another geometry on the same side of the energy maximum, so the barrier from this end point is underestimated.", "lost_moment": "An atom or the cell lost its initial magnetic moment."}, "run_times": ["a first look at one charge, with several r²SCAN relaxations side by side, in our DFT code (129 atoms): 157 s on 16 vCPUs (AMD EPYC).", "a stretch of the search, which is many r²SCAN relaxations and elastic bands, in our DFT code, 3 runs (129 to 433 atoms): 224 to 6,422 s each on 16 vCPUs (AMD EPYC).", "r²SCAN single point, in our DFT code, 2 runs (129 atoms): 12 to 16 s each on 16 vCPUs (AMD EPYC).", "r²SCAN single point, at the higher cutoff and on the finer mesh, in our DFT code, 2 runs (433 atoms): 63 to 64 s each on 16 vCPUs (AMD EPYC).", "relaxations in r²SCAN and then in HSE06, in our DFT code (129 atoms): 58 s on 16 vCPUs (AMD EPYC).", "elastic bands in r²SCAN and then in HSE06, with their ends' relaxations, in our DFT code (129 atoms): 282 s on 16 vCPUs (AMD EPYC).", "HSE06 single point, in our DFT code (129 atoms): 37 s on 16 vCPUs (AMD EPYC).", "r²SCAN single points that test a closed shell against spin-polarised states, in our DFT code, 3 runs (129 to 433 atoms): 35 to 145 s each on 16 vCPUs (AMD EPYC)."]}